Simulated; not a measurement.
{"formula": "SmRu4Sn6", "space_group": "I-42m", "property": "orbital make-up of the electronic states", "method": {"name": "r²SCAN, with Löwdin's projections of the states", "program": "our DFT code", "known_error": "In our tests on 61 crystals, our DFT code and VASP agreed within 0.05 eV on a centre and 1 point on a share nine times in ten, but another choice of orbitals often changes a share by 10 to 60% of itself, and typically moves a centre by 0.1 eV, or by 0.3 for an early metal's d and 0.7 for a metal's p."}, "notes": ["Our DFT code projects the states on free atoms' orbitals, made orthogonal by Löwdin's method, and our own script averages over energy, so counts and shares are approximate.", "A shell's centre is the mean energy of the middle 80% of its filled states, over all its element's atoms, and its marks are the means around their 10% and 90% points. Its count includes its share of the bonds, so a formally empty shell has one too.", "Energies are from the Fermi level, and states are counted down to −12 eV, or −17 for Sm 5d, Sn 5s and Sn 5p. A shell may have gaps between its marks, so its centre is a mean and needn't be a level. Weight in a distant band can pull a mark far out, and the centre too.", "Densities of states are of both spins, and are converged to about 5%, except beside narrow peaks and in dips. Those at the Fermi level are averaged over about 0.1 eV, so beside a steep edge they take in its tail.", "The rest of the states lies in shells that aren't named, such as most elements' outer s, or in no orbital, as between the atoms. Most metals' empty p shells aren't projected on, so their neighbours' counts and shares take in part of that weight.", "The d shell of Sm is wide enough to take in part of the neighbours' states, so its weight in the filled states and at the Fermi level can be too high.", "These states are calculated without spin–orbit coupling, which would split Sn 5p.", "The remaining notes are on the crystal's structure and ground state.", "Sm is calculated as trivalent, with its 4f electrons held in the core, so their moment and levels are left out. Its PAW file is pslibrary's, regenerated with an added f projector that was set by agreement with VASP.", "The ground state's values with spin–orbit coupling are our DFT code's without it, plus the changes that VASP finds in r²SCAN, since our DFT code can't add it with our PAW files that hold 4f electrons in the core."], "structure": {"cell": {"a": 6.886, "c": 9.797}, "sites": [["Sm", "2a", 0, 0, 0], ["Ru", "8i", 0.1728, 0.1728, 0.4219], ["Sn", "4c", 0, 0.5, 0], ["Sn", "8i", 0.1759, 0.1759, 0.7053]], "relaxed_in": "r²SCAN", "starting_structure": "a calculated one from the Materials Project"}, "values": {"filled_shells": {"Sm 5d": {"electrons_per_atom": 2.1, "centre_eV": -2.2, "lower_mark_eV": -6.7, "upper_mark_eV": -0.4}, "Ru 4d": {"electrons_per_atom": 7.6, "centre_eV": -1.89, "lower_mark_eV": -4.3, "upper_mark_eV": -0.5}, "Sn 5s": {"electrons_per_atom": 1.4, "centre_eV": -7.23, "lower_mark_eV": -9.2, "upper_mark_eV": -3.1}, "Sn 5p": {"electrons_per_atom": 2.5, "centre_eV": -2.76, "lower_mark_eV": -6.3, "upper_mark_eV": -0.6}}, "states_at_the_fermi_level_per_eV_per_atom": 0.59, "mean_states_per_eV_per_atom_in_ranges_from_the_fermi_level": {"−1.5 to 0 eV": 1.16, "−0.3 to 0 eV": 0.63, "0 to 0.3 eV": 0.3, "0 to 1.5 eV": 0.27}, "shares_at_the_fermi_level_percent": {"Ru 4d": 53, "Sn 5p": 31, "Sm 5d": 8, "Sn 5s": 3, "the rest": 5}, "states_at_the_fermi_level_per_eV_per_atom_of_its_element": {"Sm 5d": 0.53, "Ru 4d": 0.86, "Sn 5s": 0.028, "Sn 5p": 0.34}}, "ground_state": {"method": "r²SCAN", "program": "our DFT code", "energy_above_hull_meV_per_atom": 0, "magnetic_order_without_4f_moments": "none"}, "notes_on_the_results": {"notes": ["Within 1.5 eV of the Fermi level the density of states, per eV and atom and averaged over about 0.1 eV, is highest (1.66) at −1.05 eV. It stays above half of that from −2.12 to −0.28 eV, which reaches beyond those 1.5 eV. Within 1.5 eV of the Fermi level it is lowest (0.006) at +0.35 eV."]}, "run_times": {"this_property": ["Our DFT code, r²SCAN single point with density of states (11 atoms, 7×7×7 k-mesh, 14×14×14 k-mesh for the density of states): 66 s on 16 vCPUs (AMD EPYC)."]}}